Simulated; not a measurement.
{"formula": "Si3N4", "space_group": "P6_3/m", "property": "a dopant's or impurity's charge states, levels and formation energy", "of": {"defect": "interstitial As"}, "series": ["Guests between the atoms in Si3N4 (P6_3/m)", "As between the atoms in different crystals"], "results": {"r²SCAN": {"method": {"name": "r²SCAN supercell at one k-point, searched from several starting structures in PBEsol, corrected for its size, and set against HSE06's band edges, with the energies of the states that are stable or nearly so from a larger supercell of 168 atoms", "program": "VASP 6.6.1 for the supercells and the alignment of the band edges, and our DFT code for the host's permittivities, gap in HSE06 and competing phases, with our own scripts for the search, the relaxations and the size correction", "known_error": "As it's run here, against 10 measured levels of interstitials (all in Si or Ge), this method was 0.08 eV off on average, or 7% of the gap (18% at worst), where guessing mid-gap is 27% off. Any that it didn't find in the gap (2) count as at its edge. That passed our mark. The tests of the method as it's run here weren't blind: the calculation, and our rules for which values count, were refined after results on those cases had been seen, though nothing was fitted to them. Formation energies were checked only for 8 interstitial 3d metals in Si, and were 0.43 eV (16%) from measured ones on average, and mostly too low.", "formation_energies": "They are VASP's, all lowered by 0.01 eV, which is our DFT code's difference from it on single points at a charge of 0, each with its own elements. That is because VASP's PAW files here are lighter."}, "values": {"host_band_gap_in_HSE06_eV": 5.77, "stable_charges": [3, 2, 1, 0, -1, -3], "further_charges_may_be_stable": true, "transition_levels": [{"charges": "+3/+2", "above_valence_band_eV": 0.14, "below_conduction_band_eV": 5.63}, {"charges": "+2/+1", "above_valence_band_eV": 1.8, "below_conduction_band_eV": 3.97}, {"charges": "+1/0", "above_valence_band_eV": 2.87, "below_conduction_band_eV": 2.9}, {"charges": "0/-1", "above_valence_band_eV": 3.35, "below_conduction_band_eV": 2.42}, {"charges": "-1/-3", "above_valence_band_eV": 4.43, "below_conduction_band_eV": 1.34}], "formation_energy_with_fermi_level_at_valence_band_top_eV": {"+3": 1.5, "+2": 1.64, "+1": 3.44, "0": 6.31, "-1": 9.66, "-2": 14.15, "-3": 18.51}, "formation_energy_with_fermi_level_in_mid_gap_eV": 6.31, "growth_for_these_energies": {"favours_the_defect": "most", "chemical_potentials_from_elements_at_0_K_eV": {"As": 0.0}, "in_equilibrium_with": ["elemental As"]}, "unpaired_electrons": {"+3": 0, "+2": 1, "+1": 0, "0": 1, "-1": 0, "-3": 0}, "capture_of_a_carrier": {"charge_before": 1, "captures": "electron", "zero_phonon_line_eV": 2.9, "relaxation_energy_eV": 1.23, "mean_phonon_energy_meV": 63, "huang_rhys_factor": null, "classical_barrier_to_nonradiative_capture_eV": 0.57, "emission_peak_if_radiative_eV": 1.67, "emission_width_at_300_K_eV": 0.71}}, "bader_charges": {"method": "Bader's partition of r²SCAN's density in our DFT code, on VASP's structures and spins, in units of e. They are usually much smaller than formal charges.", "by_the_cell's_charge": {"+3": {"guest": 1.2, "nearest_neighbours": [{"element": "Si", "count": 6, "mean_charge": 3.21, "in_the_perfect_crystal": 3.22}, {"element": "N", "count": 6, "mean_charge": -2.23, "in_the_perfect_crystal": -2.41}]}, "+2": {"guest": 0.84, "nearest_neighbours": [{"element": "Si", "count": 6, "mean_charge": 3.21, "in_the_perfect_crystal": 3.22}, {"element": "N", "count": 6, "mean_charge": -2.29, "in_the_perfect_crystal": -2.41}]}, "+1": {"guest": 0.35, "nearest_neighbours": [{"element": "Si", "count": 6, "mean_charge": 3.21, "in_the_perfect_crystal": 3.22}, {"element": "N", "count": 6, "mean_charge": -2.34, "in_the_perfect_crystal": -2.41}]}, "0": {"guest": -0.12, "nearest_neighbours": [{"element": "Si", "count": 1, "mean_charge": 3.16, "in_the_perfect_crystal": 3.22}, {"element": "N", "count": 2, "mean_charge": -2.33, "in_the_perfect_crystal": -2.41}]}, "−1": {"guest": -0.7, "nearest_neighbours": [{"element": "Si", "count": 1, "mean_charge": 3.09, "in_the_perfect_crystal": 3.22}, {"element": "N", "count": 2, "mean_charge": -2.34, "in_the_perfect_crystal": -2.41}]}, "−3": {"guest": -1.53, "nearest_neighbours": [{"element": "Si", "count": 4, "mean_charge": 2.98, "in_the_perfect_crystal": 3.22}, {"element": "N", "count": 3, "mean_charge": -2.38, "in_the_perfect_crystal": -2.41}]}}}, "second_code": {"method": "Our DFT code repeated the stable states in r²SCAN as single points on VASP's structures and spins, with its own PAW files and its own energies of the elements. It then searched each for a lower electronic state, with the spin free and the atoms held. The structures, the band edges, any change in a larger supercell and any hydrogen-like estimate are taken from the first calculation, so those aren't checked.", "levels_above_valence_band": {"(+3/+2)": {"VASP_eV": 0.14, "dft_eV": 0.16, "difference_as_percent_of_the_gap": 0.4}, "(+2/+1)": {"VASP_eV": 1.8, "dft_eV": 1.81, "difference_as_percent_of_the_gap": 0.2}, "(+1/0)": {"VASP_eV": 2.87, "dft_eV": 2.87, "difference_as_percent_of_the_gap": -0.1}, "(0/−1)": {"VASP_eV": 3.35, "dft_eV": 3.33, "difference_as_percent_of_the_gap": -0.3}, "(−1/−3)": {"VASP_eV": 4.43, "dft_eV": 4.41, "difference_as_percent_of_the_gap": -0.3}}, "formation_energy_from_the_elements_in_mid_gap": {"VASP_eV": 6.32, "dft_eV": 6.31, "difference_as_percent": -0.1}, "search_by_charge": {"+3": "It found no state more than 0.05 eV lower.", "+2": "It found no state more than 0.05 eV lower.", "+1": "It found no state more than 0.05 eV lower.", "0": "It found no state more than 0.05 eV lower.", "−1": "It found no state more than 0.05 eV lower.", "−3": "It found no state more than 0.05 eV lower."}}, "g0w0": {"method": "Our DFT code ran G₀W₀ from r²SCAN, without spin–orbit coupling, on the host's own cell, with a k-mesh of 5×2×2, and on the defect's closed shells, with the supercell's 84 sites and one k-point. A closed shell's quasiparticle gives the level with the atoms held, and our own code corrects that for the cell's size, taking its charge as a point. VASP's energy of the relaxation that follows is added where an electron leaves, and subtracted where one arrives. A level that takes several electrons at once is the mean of its steps. These levels weren't converged in the cell's size or checked against measurements, and a d or f level can depend strongly on the functional from which G₀W₀ starts.", "host's_gap_eV": 6.63, "levels": {"(+3/+2)": {"r²SCAN's_level_as_percent_of_HSE06's_gap": 2, "G₀W₀'s_level_above_its_valence_band_eV": 0.33, "as_percent_of_its_gap": 5, "steps": [{"from_charge": 3, "to_charge": 2, "G₀W₀'s_level_with_the_atoms_held_eV": 0.9, "r²SCAN's_relaxation_energy_eV": 0.5, "change_in_a_larger_supercell_eV": -0.07}]}, "(+2/+1)": {"r²SCAN's_level_as_percent_of_HSE06's_gap": 31, "G₀W₀'s_level_above_its_valence_band_eV": 2.06, "as_percent_of_its_gap": 31, "steps": [{"from_charge": 1, "to_charge": 2, "G₀W₀'s_level_with_the_atoms_held_eV": 1.53, "r²SCAN's_relaxation_energy_eV": 0.54, "change_in_a_larger_supercell_eV": -0.01}]}, "(+1/0)": {"r²SCAN's_level_as_percent_of_HSE06's_gap": 50, "G₀W₀'s_level_above_its_valence_band_eV": 3.2, "as_percent_of_its_gap": 48, "steps": [{"from_charge": 1, "to_charge": 0, "G₀W₀'s_level_with_the_atoms_held_eV": 4.42, "r²SCAN's_relaxation_energy_eV": 1.23}]}, "(0/−1)": {"r²SCAN's_level_as_percent_of_HSE06's_gap": 58, "G₀W₀'s_level_above_its_valence_band_eV": 3.69, "as_percent_of_its_gap": 56, "steps": [{"from_charge": -1, "to_charge": 0, "G₀W₀'s_level_with_the_atoms_held_eV": 2.93, "r²SCAN's_relaxation_energy_eV": 0.75, "change_in_a_larger_supercell_eV": 0.02}]}, "(−1/−3)": {"r²SCAN's_level_as_percent_of_HSE06's_gap": 77, "G₀W₀'s_level_above_its_valence_band_eV": 4.81, "as_percent_of_its_gap": 72, "steps": [{"from_charge": -1, "to_charge": -2, "G₀W₀'s_level_with_the_atoms_held_eV": 6.51, "r²SCAN's_relaxation_energy_eV": 1.58, "change_in_a_larger_supercell_eV": 0.02}, {"from_charge": -3, "to_charge": -2, "G₀W₀'s_level_with_the_atoms_held_eV": 3.35, "r²SCAN's_relaxation_energy_eV": 1.18, "change_in_a_larger_supercell_eV": 0.14}]}}}}, "HSE06": {"method": {"name": "HSE06 supercell at one k-point, with the atoms relaxed from where r²SCAN left them after a search in PBEsol, and corrected for its size, with r²SCAN's changes of energy in a larger supercell of 168 atoms", "program": "Our DFT code, after the semilocal runs in VASP 6.6.1, with our own scripts for the search, the relaxations and the size correction", "known_error": "As it's run here, against 9 measured levels of interstitials (all in Si or Ge), this method was 0.13 eV off on average, or 12% of the gap (28% at worst), where guessing mid-gap is 26% off. Any that it didn't find in the gap (2) count as at its edge. That missed our pass mark, since it lacked over a fifth of the levels. It gave no value for 1 more. The tests of the method as it's run here weren't blind: the calculation, and our rules for which values count, were refined after results on those cases had been seen, though nothing was fitted to them."}, "values": {"host_band_gap_eV": 5.77, "stable_charges": [3, 2, 1, 0, -1, -3], "further_charges_may_be_stable": true, "transition_levels": [{"charges": "+3/+2", "above_valence_band_eV": 0.03, "below_conduction_band_eV": 5.74}, {"charges": "+2/+1", "above_valence_band_eV": 1.68, "below_conduction_band_eV": 4.09}, {"charges": "+1/0", "above_valence_band_eV": 2.84, "below_conduction_band_eV": 2.92}, {"charges": "0/-1", "above_valence_band_eV": 3.2, "below_conduction_band_eV": 2.57}, {"charges": "-1/-3", "above_valence_band_eV": 4.36, "below_conduction_band_eV": 1.41}], "capture_of_a_carrier": {"charge_before": 1, "captures": "electron", "zero_phonon_line_eV": 2.92, "relaxation_energy_eV": 1.28, "mean_phonon_energy_meV": 65, "huang_rhys_factor": null, "classical_barrier_to_nonradiative_capture_eV": 0.53, "emission_peak_if_radiative_eV": 1.65, "emission_width_at_300_K_eV": 0.74}}}, "DD-RSH-CAM": {"method": {"name": "DD-RSH-CAM supercell at one k-point, with the atoms relaxed from where r²SCAN left them after a search in PBEsol, and corrected for its size, with r²SCAN's changes of energy in a larger supercell of 168 atoms", "program": "Our DFT code, after the semilocal runs in VASP 6.6.1, with our own scripts for the search, the relaxations and the size correction", "known_error": "As it's run here, against 9 measured levels of interstitials (all in Si or Ge), this method was 0.23 eV off on average, or 20% of the gap (54% at worst), and mostly too high, where guessing mid-gap is 26% off. Any that it didn't find in the gap (2) count as at its edge. That missed our pass mark, since it lacked over a fifth of the levels. It gave no value for 1 more. The tests of the method as it's run here weren't blind: the calculation, and our rules for which values count, were refined after results on those cases had been seen, though nothing was fitted to them."}, "values": {"host_band_gap_eV": 6.87, "stable_charges": [3, 2, 1, 0, -1, -3], "further_charges_may_be_stable": true, "transition_levels": [{"charges": "+3/+2", "above_valence_band_eV": 0.54, "below_conduction_band_eV": 6.33}, {"charges": "+2/+1", "above_valence_band_eV": 2.32, "below_conduction_band_eV": 4.56}, {"charges": "+1/0", "above_valence_band_eV": 3.47, "below_conduction_band_eV": 3.4}, {"charges": "0/-1", "above_valence_band_eV": 3.9, "below_conduction_band_eV": 2.97}, {"charges": "-1/-3", "above_valence_band_eV": 5.11, "below_conduction_band_eV": 1.76}], "capture_of_a_carrier": {"charge_before": 0, "captures": "hole", "zero_phonon_line_eV": 3.47, "relaxation_energy_eV": 1.08, "mean_phonon_energy_meV": 72, "huang_rhys_factor": null, "classical_barrier_to_nonradiative_capture_eV": 1.32, "emission_peak_if_radiative_eV": 2.39, "emission_width_at_300_K_eV": 0.7}}}}, "agreement": "The functionals r²SCAN, HSE06 and DD-RSH-CAM agree that this defect can turn positive (a donor level) or negative (an acceptor level), and that it is stable at a charge of +3, +2, +1, 0, −1 and −3. A level counts here however deep it is, and needn't dope the crystal. Further charges may be stable in each. Of the levels that can be compared, (+3/+2) differs most: r²SCAN, HSE06 and DD-RSH-CAM put it 2%, 1% and 8% of the way up their gaps, and differ by 7% of the gap. These results aren't independent: the hybrids start from r²SCAN's structures and spins, or from each other's, and try no other charge, and r²SCAN takes HSE06's band edges.", "formation_energy_from_the_elements_in_mid_gap": {"about": "The guest comes from its element at 0 K, and any atom that it replaces returns to its own, so no compound limits their chemical potentials. The Fermi level is in the middle of HSE06's gap, and each method has its own lowest charge there. The elements have r²SCAN's structures and magnetic orders in each method, but for weak moments and moves worth under 0.05 eV, and any change that r²SCAN found in a larger supercell is added in each. Unless it's noted otherwise, the r²SCAN and rev-vdW-DF2 values are VASP's, shifted by our DFT code's difference from it on single points in r²SCAN. The HSE06 value comes from the same code and supercells as its levels, with no dispersion forces. The rev-vdW-DF2 value comes from single points in VASP on r²SCAN's structures and spins, at each charge within 0.5 eV of the lowest in r²SCAN. HSE06's and rev-vdW-DF2's formation energies haven't been checked against measurements. The charge in mid-gap is 0 in r²SCAN, 0 in HSE06, +1 in rev-vdW-DF2.", "r²SCAN": {"program": "VASP, shifted towards our DFT code", "charge": 0, "energy_eV": 6.31}, "HSE06": {"program": "our DFT code", "charge": 0, "energy_eV": 6.32, "by_charge_with_fermi_level_at_valence_band_top_eV": {"+3": 1.76, "+2": 1.79, "+1": 3.47, "0": 6.32, "−1": 9.51, "−3": 18.23}}, "rev-vdW-DF2": {"program": "VASP, shifted towards our DFT code", "charge": 1, "energy_eV": 5.61}, "agreement": {"on_the_sign": "they agree", "spread_eV": 0.71, "spread_as_percent_of_the_mean_size": 12}}, "explaining_quantities": {"about": "These are for the first supercell, and the charges that came out stable, except those whose energy is only an estimate. Each functional relaxes from the last one's structure, and stops once it's predicted to gain under 8 meV more (16 in r²SCAN, after its first step), so distances may be a few hundredths of an Å off its own minimum, or still the last one's. One k-point can split bonds that should be equal, by as much as 6% for a soft centre in a narrow gap, and so a splitting of that size doesn't show a real distortion. A guest's move off its site may be false too. Orbitals are Kohn–Sham ones at the supercell's one k-point, which misses the band edges, and count from that functional's own valence-band top with no correction for the cell's charge, so they aren't transition levels. The nearest atoms needn't all be bonded.", "host_band_edges_on_r²SCAN's_structure_with_the_mean_potentials_aligned": {"r²SCAN": {"valence_band_top_eV": 0.0, "conduction_band_bottom_eV": 4.98}, "HSE06": {"valence_band_top_eV": -0.69, "conduction_band_bottom_eV": 5.08}}, "host_static_permittivity_in_r²SCAN_principal_values": [7.8, 7.8, 7.8], "r²SCAN": {"moments_and_shares": "within VASP's atomic spheres", "by_charge": {"+3": {"nearest_atoms_Å": {"N": [2.38, 2.39, 2.4, 2.41, 2.42, 2.42], "Si": [2.86, 2.87, 2.87, 2.88, 2.88, 2.88]}, "largest_move_of_a_host_atom_Å": 0.11, "the_cell's_moment_μB": 0, "highest_filled_orbital": {"eV": -0.44, "percent_on_the_guest": 0}, "lowest_empty_orbital": {"eV": 0.69, "percent_on_the_guest": 53}}, "+2": {"nearest_atoms_Å": {"N": [2.46, 2.47, 2.47, 2.47, 2.48, 2.48], "Si": [2.86, 2.87, 2.87, 2.87, 2.87, 2.87]}, "largest_move_of_a_host_atom_Å": 0.09, "the_cell's_moment_μB": 1, "moment_on_the_guest_μB": 0.39, "highest_filled_orbital": {"eV": 0.51, "percent_on_the_guest": 52}, "lowest_empty_orbital": {"eV": 1.87, "percent_on_the_guest": 65}}, "+1": {"no_atom_moved_in_this_functional": true, "nearest_atoms_Å": {"N": [2.5, 2.51, 2.51, 2.52, 2.52, 2.54], "Si": [2.84, 2.85, 2.85, 2.85, 2.85, 2.85]}, "largest_move_of_a_host_atom_Å": 0.08, "the_cell's_moment_μB": 0, "highest_filled_orbital": {"eV": 1.77, "percent_on_the_guest": 65}, "lowest_empty_orbital": {"eV": 3.19, "percent_on_the_guest": 59}}, "0": {"nearest_atoms_Å": {"N": [2.15, 2.6, 2.69], "Si": [2.62, 2.67]}, "largest_move_of_a_host_atom_Å": 0.21, "the_cell's_moment_μB": 1, "moment_on_the_guest_μB": 0.35, "highest_filled_orbital": {"eV": 2.15, "percent_on_the_guest": 68}, "lowest_empty_orbital": {"eV": 3.23, "percent_on_the_guest": 56}}, "-1": {"nearest_atoms_Å": {"N": [2.15, 2.6], "Si": [2.3, 2.69]}, "largest_move_of_a_host_atom_Å": 0.36, "the_cell's_moment_μB": 0, "highest_filled_orbital": {"eV": 2.23, "percent_on_the_guest": 65}, "lowest_empty_orbital": {"eV": 4.37, "percent_on_the_guest": 49}}, "-3": {"nearest_atoms_Å": {"Si": [2.34, 2.38, 2.39, 2.52], "N": [2.67, 2.8, 2.82, 2.89, 2.91]}, "largest_move_of_a_host_atom_Å": 0.88, "the_cell's_moment_μB": 0, "highest_filled_orbital": {"eV": 1.74, "percent_on_the_guest": 41}, "lowest_empty_orbital": {"eV": 4.6, "percent_on_the_guest": 17}}}}, "HSE06": {"moments_and_shares": "Hirshfeld's and Voronoi's, in our DFT code", "by_charge": {"+3": {"nearest_atoms_Å": {"N": [2.35, 2.36, 2.37, 2.38, 2.39, 2.39], "Si": [2.86, 2.86, 2.87, 2.88, 2.88, 2.88]}, "largest_move_of_a_host_atom_Å": 0.14, "the_cell's_moment_μB": 0, "highest_filled_orbital": {"eV": -0.46, "percent_on_the_guest": 0}, "lowest_empty_orbital": {"eV": 1.71, "percent_on_the_guest": 51}}, "+2": {"nearest_atoms_Å": {"N": [2.45, 2.45, 2.45, 2.45, 2.46, 2.46], "Si": [2.86, 2.87, 2.87, 2.87, 2.87, 2.87]}, "largest_move_of_a_host_atom_Å": 0.09, "the_cell's_moment_μB": 1, "moment_on_the_guest_μB": 0.6, "highest_filled_orbital": {"eV": 0.75, "percent_on_the_guest": 49}, "lowest_empty_orbital": {"eV": 2.82, "percent_on_the_guest": 57}}, "+1": {"nearest_atoms_Å": {"N": [2.5, 2.51, 2.51, 2.52, 2.52, 2.54], "Si": [2.84, 2.85, 2.85, 2.86, 2.86, 2.86]}, "largest_move_of_a_host_atom_Å": 0.08, "the_cell's_moment_μB": 0, "highest_filled_orbital": {"eV": 1.97, "percent_on_the_guest": 58}, "lowest_empty_orbital": {"eV": 4.19, "percent_on_the_guest": 46}}, "0": {"nearest_atoms_Å": {"N": [2.14, 2.59], "Si": [2.63, 2.67]}, "largest_move_of_a_host_atom_Å": 0.21, "the_cell's_moment_μB": 1, "moment_on_the_guest_μB": 0.47, "highest_filled_orbital": {"eV": 2.34, "percent_on_the_guest": 60}, "lowest_empty_orbital": {"eV": 4.03, "percent_on_the_guest": 43}}, "-1": {"nearest_atoms_Å": {"N": [2.14, 2.59], "Si": [2.31, 2.69]}, "largest_move_of_a_host_atom_Å": 0.36, "the_cell's_moment_μB": 0, "highest_filled_orbital": {"eV": 2.39, "percent_on_the_guest": 58}, "lowest_empty_orbital": {"eV": 5.3, "percent_on_the_guest": 36}}, "-3": {"nearest_atoms_Å": {"Si": [2.34, 2.38, 2.38, 2.53], "N": [2.67, 2.8, 2.82, 2.88, 2.9, 2.92]}, "largest_move_of_a_host_atom_Å": 0.89, "the_cell's_moment_μB": 0, "highest_filled_orbital": {"eV": 1.88, "percent_on_the_guest": 36}, "lowest_empty_orbital": {"eV": 5.36, "percent_on_the_guest": 13}}}}, "DD-RSH-CAM": {"moments_and_shares": "Hirshfeld's and Voronoi's, in our DFT code", "by_charge": {"+3": {"nearest_atoms_Å": {"N": [2.35, 2.36, 2.37, 2.39, 2.39, 2.4], "Si": [2.85, 2.86, 2.86, 2.87, 2.88, 2.88]}, "largest_move_of_a_host_atom_Å": 0.14, "the_cell's_moment_μB": 0, "highest_filled_orbital": {"eV": -0.47, "percent_on_the_guest": 0}, "lowest_empty_orbital": {"eV": 2.67, "percent_on_the_guest": 52}}, "+2": {"nearest_atoms_Å": {"N": [2.44, 2.44, 2.44, 2.45, 2.45, 2.45], "Si": [2.86, 2.86, 2.86, 2.86, 2.87, 2.87]}, "largest_move_of_a_host_atom_Å": 0.09, "the_cell's_moment_μB": 1, "moment_on_the_guest_μB": 0.61, "highest_filled_orbital": {"eV": 0.86, "percent_on_the_guest": 50}, "lowest_empty_orbital": {"eV": 3.91, "percent_on_the_guest": 57}}, "+1": {"nearest_atoms_Å": {"N": [2.49, 2.51, 2.51, 2.51, 2.52, 2.53], "Si": [2.84, 2.85, 2.85, 2.86, 2.86, 2.86]}, "largest_move_of_a_host_atom_Å": 0.08, "the_cell's_moment_μB": 0, "highest_filled_orbital": {"eV": 2.17, "percent_on_the_guest": 58}, "lowest_empty_orbital": {"eV": 5.32, "percent_on_the_guest": 46}}, "0": {"nearest_atoms_Å": {"N": [2.12, 2.59], "Si": [2.63, 2.67]}, "largest_move_of_a_host_atom_Å": 0.2, "the_cell's_moment_μB": 1, "moment_on_the_guest_μB": 0.48, "highest_filled_orbital": {"eV": 2.59, "percent_on_the_guest": 60}, "lowest_empty_orbital": {"eV": 5.2, "percent_on_the_guest": 43}}, "-1": {"nearest_atoms_Å": {"N": [2.12, 2.59], "Si": [2.3, 2.69]}, "largest_move_of_a_host_atom_Å": 0.35, "the_cell's_moment_μB": 0, "highest_filled_orbital": {"eV": 2.65, "percent_on_the_guest": 59}, "lowest_empty_orbital": {"eV": 6.49, "percent_on_the_guest": 34}}, "-3": {"nearest_atoms_Å": {"Si": [2.33, 2.37, 2.38, 2.53], "N": [2.66, 2.79, 2.8, 2.89, 2.91, 2.91]}, "largest_move_of_a_host_atom_Å": 0.89, "the_cell's_moment_μB": 0, "highest_filled_orbital": {"eV": 2.11, "percent_on_the_guest": 37}, "lowest_empty_orbital": {"eV": 6.49, "percent_on_the_guest": 13}}}}}, "structure": {"host": {"relaxed_in": "r²SCAN", "relaxed_by": "our DFT code", "cell": {"a": 7.606, "c": 2.906}, "sites": [["Si", "6h", 0.1754, 0.406, 0.25], ["N", "2c", "1/3", "2/3", 0.25], ["N", "6h", 0.3303, 0.2991, 0.25]], "starting_structure": "a measured one from the Crystallography Open Database"}, "defect_in_r²SCAN": {"supercell_vectors_Å": [[3.803, -6.587, 5.812], [-7.606, 0.0, 5.812], [-3.803, -6.587, -5.812]], "the_16_nearest_atoms_from_the_guest_by_charge_Å": {"+3": [["N", -2.27, 0.19, 0.71], ["N", -0.96, 2.07, -0.71], ["N", -1.3, -1.89, -0.71], ["N", 1.33, 1.88, 0.71], ["N", 0.99, -2.09, 0.71], ["N", 2.3, -0.2, -0.71], ["Si", -2.5, 1.17, -0.77], ["Si", -2.26, -1.6, 0.76], ["Si", -0.23, 2.76, 0.76], ["Si", 0.26, -2.76, -0.76], ["Si", 2.28, 1.58, -0.76], ["Si", 2.52, -1.17, 0.76], ["N", -0.99, 2.17, 2.18], ["N", -2.37, 0.21, -2.19], ["N", -1.37, -1.97, 2.18], ["N", 1.39, 1.96, -2.19]], "+2": [["N", -1.01, 2.14, -0.69], ["N", -1.34, -1.95, -0.69], ["N", -2.36, 0.19, 0.71], ["N", 2.36, -0.19, -0.69], ["N", 1.35, 1.95, 0.71], ["N", 1.02, -2.14, 0.71], ["Si", -2.5, 1.17, -0.75], ["Si", -0.23, 2.75, 0.76], ["Si", 0.24, -2.76, -0.74], ["Si", -2.27, -1.58, 0.76], ["Si", 2.27, 1.58, -0.74], ["Si", 2.51, -1.18, 0.76], ["N", -2.4, 0.21, -2.17], ["N", 1.39, 1.97, -2.17], ["N", 1.02, -2.18, -2.17], ["N", -1.01, 2.18, 2.19]], "+1": [["N", -1.03, 2.17, -0.67], ["N", -2.4, 0.19, 0.71], ["N", 2.41, -0.19, -0.68], ["N", 1.04, -2.18, 0.71], ["N", -1.37, -2.0, -0.68], ["N", 1.39, 2.01, 0.71], ["Si", -2.48, 1.16, -0.74], ["Si", 0.23, -2.74, -0.74], ["Si", -0.22, 2.73, 0.77], ["Si", -2.25, -1.57, 0.77], ["Si", 2.26, 1.57, -0.74], ["Si", 2.49, -1.17, 0.77], ["N", -2.42, 0.2, -2.17], ["N", 1.4, 2.0, -2.17], ["N", 1.04, -2.21, -2.17], ["N", -1.02, 2.2, 2.21]], "0": [["N", 0.99, -1.91, -0.1], ["N", -2.56, 0.43, -0.1], ["Si", -2.26, -1.33, -0.11], ["Si", 2.5, -0.91, -0.11], ["N", 1.4, 2.3, -0.1], ["N", -1.5, -1.92, 1.37], ["Si", 0.16, -2.46, 1.39], ["N", 2.53, 0.03, 1.35], ["N", -1.49, -1.9, -1.58], ["Si", 0.15, -2.46, -1.59], ["N", 2.49, 0.03, -1.56], ["Si", -0.24, 2.96, -0.11], ["N", -1.08, 2.44, 1.32], ["N", -1.08, 2.45, -1.55], ["Si", 2.21, 1.76, 1.35], ["Si", -2.47, 1.38, 1.35]], "-1": [["N", 1.1, -1.85, 0.04], ["Si", -1.99, -1.17, 0.03], ["N", -2.54, 0.58, 0.03], ["Si", 2.57, -0.8, 0.04], ["Si", 0.25, -2.35, -1.46], ["Si", 0.26, -2.37, 1.53], ["N", -1.44, -1.94, -1.51], ["N", -1.41, -1.92, 1.58], ["N", 1.53, 2.45, 0.03], ["N", 2.61, 0.15, -1.42], ["N", 2.62, 0.14, 1.49], ["Si", -0.12, 3.04, 0.03], ["N", -0.97, 2.55, -1.41], ["N", -0.98, 2.55, 1.47], ["Si", -2.38, 1.5, -1.42], ["Si", -2.37, 1.5, 1.48]], "-3": [["Si", -1.62, -1.68, 0.0], ["Si", -1.76, 0.91, -1.33], ["Si", -1.78, 0.89, 1.32], ["Si", 0.31, 2.5, 0.0], ["N", -2.66, -0.19, 0.01], ["N", -0.58, 2.28, 1.52], ["N", -0.57, 2.3, -1.53], ["N", 2.05, 2.03, 0.0], ["N", 1.61, -2.43, 0.0], ["N", -0.89, -2.35, 1.5], ["N", -0.88, -2.36, -1.5], ["Si", 2.97, -1.31, 0.0], ["Si", 0.76, -2.87, 1.46], ["N", 2.97, -0.33, -1.43], ["Si", 0.76, -2.89, -1.46], ["N", 2.99, -0.33, 1.43]]}}}, "notes": {"on all the methods": ["Charges from +3 to −3 were calculated, in a supercell of 84 atoms whose images lie 9.6 Å apart. There, at one mean-value k-point, away from Γ, VASP relaxed 127 defect structures with PBEsol, and then, with r²SCAN, the best at each charge that the defect held. A relaxation stops, often at its first step in the second functional, once it is predicted to gain under 4 meV more in the first or 8 meV in the second (16 after its first step), and that gain is counted. One that runs out of steps may have up to 50 meV left. The size correction (after Kumagai and Oba) uses a static permittivity of 7.7 to 7.8 by axis. Of the structures in PBEsol, 84 began from random places, at charges of +3, +2, +1, 0, −1, −2 and −3. Where PBEsol left other forms near the best there, the lowest few were relaxed in r²SCAN too. Last, five in PBEsol began from the best structure of a nearby charge. That stage, with its finds carried to nearby charges, lowered the first supercell's own state by 0.12 eV at 0, 0.44 eV at −1 and 0.18 eV at −3. Since the first supercell's size can decide between close structures, three more of them, at charges of +1 and −3, were relaxed in r²SCAN in a larger one too. No clearly lower state came of that.", "Only its likeliest places and some random ones were calculated, so a lower one may have been missed.", "A guest that takes a host atom's site, and leaves that atom between the others, can count as this defect too, but the search often misses such forms. The values aren't compared with those of the two as separate defects, which may cost less.", "Only the nearest neighbours are listed, so longer bonds may be left out.", "Every value leaves out spin–orbit coupling, which in r²SCAN hardly changes the host's gap.", "The host was relaxed with its symmetry kept. On a coarser k-mesh that both codes took, VASP's gap with the supercell's PAW files differs from our DFT code's in HSE06 by −0.003 eV (−0.1%), and in DD-RSH-CAM by +0.005 eV (+0.1%).", "DD-RSH-CAM's share of exact exchange comes from the electronic permittivity in r²SCAN, and wasn't made self-consistent. Fitted to the screening in the random-phase approximation on r²SCAN's bands, its inverse range is 1.46 Å⁻¹.", "The search can still miss a lower structure. In 91 settled defects of a random sample, twelve further random starting structures at each charge that they held lowered the least energy at some Fermi level by over 0.1 eV in 11, in r²SCAN's first supercell. The median of those falls was 0.4 eV (17% of the gap), and the largest 1.9 eV. Counting unstable charges too, 27 of 424 states fell by over 0.1 eV. This record's values include no such further random structures.", "At a charge of 0, −1 and −3, the stage with random starts replaced the search's earlier state, for a gain of under 0.5 eV. That earlier state may not have gone on to any larger supercell or hybrid, where it could be the lower. ", "To scale any error here, 0.1 eV is 1.7% of this crystal's gap in HSE06. The tests and other runs of ours that the methods' notes cite mostly used earlier builds of the programs."], "on r²SCAN": ["Aligned by the mean electrostatic potential, HSE06's valence-band top lies 0.69 eV below r²SCAN's, and its conduction-band bottom 0.10 eV above r²SCAN's, whose gap is 4.98 eV with the supercell's settings. Unless it is said below, a deep level stays put while those edges move, so its depth changes by that edge's shift.", "With r²SCAN, VASP also relaxed the states that are stable or nearly so in a larger supercell, of 168 atoms whose images lie 13.2 Å apart, and corrected them likewise. That changed their energies by +0.07 eV at +3, +0.01 eV at +2, 0.00 eV at +1, 0.00 eV at 0, +0.02 eV at −1, +0.04 eV at −2 and +0.18 eV at −3. The results include those changes, while the structures and the relaxation that follows a capture are the first cell's. Any other charge takes the change of the nearest one that was repeated. Counting from the valence-band top, the first cell alone gave (+3/+2) at 0.21 eV; (+2/+1) at 1.81 eV; (+1/0) at 2.86 eV; (0/−1) at 3.33 eV; (−1/−3) at 4.35 eV.", "The level (−1/−3) takes more than one electron at once, but there the charge −2 lies 0.07 eV higher, so near that a negative U isn't shown.", "At a charge of −3, it has 4 Si at 2.34 to 2.52 Å and 3 N at 2.67 to 2.82 Å, and one N atom has moved 0.9 Å away from it. At a charge of −1, it has 2 N at 2.15 to 2.60 Å and 1 Si at 2.30 Å. At a charge of 0, with one unpaired electron and 57% of the atoms' spin on one As, it has 2 N at 2.15 to 2.60 Å and 1 Si at 2.62 Å. At a charge of +1, it has 6 N at 2.50 to 2.54 Å and 6 Si at 2.85 Å. At a charge of +2, with one unpaired electron and 65% of the atoms' spin on one As, it has 6 N at 2.47 Å and 6 Si at 2.87 Å.", "At a charge of +1 the defect can capture an electron from the conduction-band bottom, which frees 2.90 eV. The atoms then move, by 5.7 amu^½ Å in mass-weighted distance, and give 1.23 eV to phonons, so the emission peaks at 1.67 eV. Of that relaxation, 0.23 eV is the correction for the cell's size, mostly for the ions' polarisation beyond it. The motion and its forces are only those within the cell. By the forces that set off that motion, the phonons' mean energy is 63 meV. That makes the band 0.65 eV wide at half its height in the cold, and 0.71 eV at 300 K. The two states' parabolas cross 0.57 eV up, which is the classical barrier to capture without light. Any error in HSE06's gap passes into these energies. Stiff modes rule the phonons' mean energy, and far softer ones the atoms' motion, so that Huang–Rhys factor can't be trusted. The electron is taken from its band's edge, though by this method it first traps itself in this crystal, by perhaps 0.28 eV, which would lower the zero-phonon line by as much. In our tests of an earlier version of this method in GaN, emission peaks were 0.15 to 0.9 eV too low, or 4 to 26% of its gap.", "That near the valence-band top, and at so high a charge, (+3/+2) may not lie in the gap at all, given the error of the correction for the cell's size. The search stops at a charge of +3, though the defect may have more electrons to lose. So a level may be missing, and the formation energy too high where the Fermi level is low. The search stops at a charge of −3, though the defect may have room for more electrons. So a level may be missing, and the formation energy too high where the Fermi level is high.", "The size correction reaches 2.9 eV in the first supercell, so the energy at a charge of +3 is less sure. The level (+3/+2) lies inside r²SCAN's own valence band, and would leave the gap if it moved with that edge to HSE06's. By this method, the last hole at a charge of +3 is bound hardly more deeply, if at all, than one that traps itself in the perfect crystal, which gains 0.16 eV with its self-interaction avoided. So it may belong or pass to the host, and that charge may not be stable. Its structure at a charge of +3 isn't described here, and may differ by bonds that are broken or made. HSE06 often makes so wide a gap too narrow, by a few tenths of an eV or, in the widest, by over 2 eV, so levels may lie further from one edge or both than is given, and one just inside the true gap may be missed. The edges' error also passes into the formation energies of charged states, and of those with a shallow or localised carrier.", "The chemical potentials rest on energies at 0 K in r²SCAN, by our DFT code, of the elements, the host and any competing phases, each relaxed within its symmetry and searched for lower magnetic states in small cells. Those phases were picked from lists of known and predicted crystals by earlier calculations and learned potentials' estimates, so one may have been missed. Unmeasured cells that seem to be only the host with a little of the guest weren't counted."], "on HSE06": ["Our DFT code then relaxed the perfect cell and seven of the defect's structures in HSE06, on the same lattice. The perfect cell's atoms hardly moved. The valence-band top and the gap of 5.77 eV are HSE06's by our DFT code for the crystal's own cell, whose atoms were relaxed likewise, but on a k-mesh and with its symmetry kept. That hardly changed the gap.", "At each structure's end our DFT code searched for a lower electronic state, with the net spin free. The atoms were held in that search, so it can miss a state that is lower only once they have moved. For the states that count it found none more than 0.03 eV lower.", "With r²SCAN, VASP also relaxed the states that are stable or nearly so in a larger supercell, of 168 atoms whose images lie 13.2 Å apart, and corrected them likewise. That changed their energies by +0.07 eV at +3, +0.01 eV at +2, 0.00 eV at +1, 0.00 eV at 0, +0.02 eV at −1, +0.04 eV at −2 and +0.18 eV at −3. HSE06 wasn't run in that cell, and its energies at those charges are given the same changes. Any other charge takes the change of the nearest one that was repeated.", "As the Fermi level rises through the gap, the defect's charge goes from +3 to +2, then +1, then 0, then −1, then −3. (+3/+2) lies 0.03 eV above the valence-band top and 5.74 eV below the conduction-band bottom. (+2/+1) lies 1.68 eV above the valence-band top and 4.09 eV below the conduction-band bottom. (+1/0) lies 2.84 eV above the valence-band top and 2.92 eV below the conduction-band bottom. (0/−1) lies 3.20 eV above the valence-band top and 2.57 eV below the conduction-band bottom. (−1/−3) lies 4.36 eV above the valence-band top and 1.41 eV below the conduction-band bottom. It takes more than one electron at once (negative U), and there the charge −2 lies 0.15 eV higher.", "Counting from the valence-band top, the study from r²SCAN's energies, in the same gap, has (+3/+2) at 0.14 eV; (+2/+1) at 1.80 eV; (+1/0) at 2.87 eV; (0/−1) at 3.35 eV; (−1/−3) at 4.43 eV.", "At a charge of −3, it has 4 Si at 2.34 to 2.53 Å and 3 N at 2.67 to 2.82 Å, and one N atom has moved 0.9 Å away from it. At a charge of −1, it has 2 N at 2.14 to 2.59 Å and 1 Si at 2.31 Å. At a charge of 0, with one unpaired electron and 47% of the atoms' spin on one As, it has 2 N at 2.14 to 2.59 Å. At a charge of +1, it has 6 N at 2.50 to 2.54 Å and 6 Si at 2.85 Å. At a charge of +2, with one unpaired electron and 61% of the atoms' spin on one As, it has 6 N at 2.45 Å and 6 Si at 2.87 Å.", "The defect's own relaxation in HSE06 gained 0.02 eV at +3, 0.01 eV at +2, 0.00 eV at +1, 0.01 eV at 0, 0.01 eV at −1, 0.01 eV at −2 and 0.02 eV at −3.", "At a charge of +1 the defect can capture an electron from the conduction-band bottom, which frees 2.92 eV. The atoms then move, by 5.8 amu^½ Å in mass-weighted distance, and give 1.28 eV to phonons, so the emission peaks at 1.65 eV. Of that relaxation, 0.23 eV is the correction for the cell's size, mostly for the ions' polarisation beyond it. The motion and its forces are only those within the cell. By the forces that set off that motion, the phonons' mean energy is 65 meV. That makes the band 0.68 eV wide at half its height in the cold, and 0.74 eV at 300 K. The two states' parabolas cross 0.53 eV up, which is the classical barrier to capture without light. Any error in HSE06's gap passes into these energies. Stiff modes rule the phonons' mean energy, and far softer ones the atoms' motion, so that Huang–Rhys factor can't be trusted. This hybrid's light, as it's calculated here, wasn't checked against measurement.", "That near the valence-band top, and at so high a charge, (+3/+2) may not lie in the gap at all, given the error of the correction for the cell's size. The search stops at a charge of +3, though the defect may have more electrons to lose. So a level may be missing where the Fermi level is low. The search stops at a charge of −3, though the defect may have room for more electrons. So a level may be missing where the Fermi level is high.", "In the study in r²SCAN, the last hole at a charge of +3 is bound hardly more deeply, if at all, than one that traps itself in the perfect crystal, which gains 0.16 eV with its self-interaction avoided. So it may belong or pass to the host, and that charge may not be stable. HSE06 often makes so wide a gap too narrow, by a few tenths of an eV or, in the widest, by over 2 eV, so levels may lie further from one edge or both than is given, and one just inside the true gap may be missed."], "on DD-RSH-CAM": ["Our DFT code then relaxed the perfect cell and seven of the defect's structures in DD-RSH-CAM, on the same lattice. The perfect cell's atoms moved by up to 0.01 Å, which gained 0.00 eV, and the defect's structures were given the same moves beforehand. The valence-band top and the gap of 6.87 eV are DD-RSH-CAM's by our DFT code for the crystal's own cell, whose atoms were relaxed likewise, but on a k-mesh and with its symmetry kept. That hardly changed the gap. DD-RSH-CAM's share of exact exchange falls from 100% at short range to 25% at long range, which is the inverse of the crystal's electronic permittivity, and is half way between at 0.3 Å.", "At each structure's end our DFT code searched for a lower electronic state, with the net spin free. The atoms were held in that search, so it can miss a state that is lower only once they have moved. For the states that count it found none more than 0.03 eV lower.", "With r²SCAN, VASP also relaxed the states that are stable or nearly so in a larger supercell, of 168 atoms whose images lie 13.2 Å apart, and corrected them likewise. That changed their energies by +0.07 eV at +3, +0.01 eV at +2, 0.00 eV at +1, 0.00 eV at 0, +0.02 eV at −1, +0.04 eV at −2 and +0.18 eV at −3. DD-RSH-CAM wasn't run in that cell, and its energies at those charges are given the same changes. Any other charge takes the change of the nearest one that was repeated.", "As the Fermi level rises through the gap, the defect's charge goes from +3 to +2, then +1, then 0, then −1, then −3. (+3/+2) lies 0.54 eV above the valence-band top and 6.33 eV below the conduction-band bottom. (+2/+1) lies 2.32 eV above the valence-band top and 4.56 eV below the conduction-band bottom. (+1/0) lies 3.47 eV above the valence-band top and 3.40 eV below the conduction-band bottom. (0/−1) lies 3.90 eV above the valence-band top and 2.97 eV below the conduction-band bottom. (−1/−3) lies 5.11 eV above the valence-band top and 1.76 eV below the conduction-band bottom. It takes more than one electron at once (negative U), and there the charge −2 lies 0.13 eV higher.", "Counting from the valence-band top, the study from r²SCAN's energies, in HSE06's gap of 5.8 eV, has (+3/+2) at 0.14 eV; (+2/+1) at 1.80 eV; (+1/0) at 2.87 eV; (0/−1) at 3.35 eV; (−1/−3) at 4.43 eV. That puts (+3/+2) 5.63 eV, (+2/+1) 3.97 eV, (+1/0) 2.90 eV, (0/−1) 2.42 eV and (−1/−3) 1.34 eV below HSE06's conduction-band bottom.", "At a charge of −3, it has 4 Si at 2.33 to 2.53 Å and 3 N at 2.66 to 2.80 Å, and one N atom has moved 0.9 Å away from it. At a charge of −1, it has 2 N at 2.12 to 2.59 Å and 1 Si at 2.30 Å. At a charge of 0, with one unpaired electron and 48% of the atoms' spin on one As, it has 2 N at 2.12 to 2.59 Å. At a charge of +1, it has 6 N at 2.49 to 2.53 Å and 6 Si at 2.85 Å. At a charge of +2, with one unpaired electron and 61% of the atoms' spin on one As, it has 6 N at 2.45 Å and 6 Si at 2.86 Å.", "The defect's own relaxation in DD-RSH-CAM gained 0.03 eV at +3, 0.01 eV at +2, 0.01 eV at +1, 0.01 eV at 0, 0.01 eV at −1, 0.01 eV at −2 and 0.02 eV at −3.", "At a charge of 0 the defect can capture a hole from the valence-band top, which frees 3.47 eV. The atoms then move, by 5.8 amu^½ Å in mass-weighted distance, and give 1.08 eV to phonons, so the emission peaks at 2.39 eV. Of that relaxation, 0.26 eV is the correction for the cell's size, mostly for the ions' polarisation beyond it. The motion and its forces are only those within the cell. By the forces that set off that motion, the phonons' mean energy is 72 meV. That makes the band 0.66 eV wide at half its height in the cold, and 0.70 eV at 300 K. The two states' parabolas cross 1.3 eV up, which is the classical barrier to capture without light. Any error in DD-RSH-CAM's gap passes into these energies. Stiff modes rule the phonons' mean energy, and far softer ones the atoms' motion, so that Huang–Rhys factor can't be trusted. This hybrid's light, as it's calculated here, wasn't checked against measurement.", "The search stops at a charge of +3, though the defect may have more electrons to lose. So a level may be missing where the Fermi level is low. The search stops at a charge of −3, though the defect may have room for more electrons. So a level may be missing where the Fermi level is high.", "In the study in r²SCAN, the last hole at a charge of +3 is bound hardly more deeply, if at all, than one that traps itself in the perfect crystal, which gains 0.16 eV with its self-interaction avoided. So it may belong or pass to the host, and that charge may not be stable."]}, "run_times": ["HSE06 single point, with a search for lower states, in our DFT code (84 atoms): 217 s on 8 vCPUs (AMD EPYC).", "HSE06 relaxation, with a search for lower states, in our DFT code, 2 runs (84 to 85 atoms): 79 to 412 s each on 8 vCPUs (AMD EPYC).", "HSE06 band edges of the host in our DFT code (14 atoms): 9 s on 16 vCPUs (AMD EPYC).", "HSE06 relaxation of the host's own cell in our DFT code (14 atoms): 15 s on 8 vCPUs (AMD EPYC).", "HSE06 band edges of the host in our DFT code (14 atoms): 36 s on 8 vCPUs (Intel Xeon).", "HSE06 relaxation, with a search for lower states, in our DFT code, 4 runs (85 atoms): 15 to 22 s each on one H200.", "HSE06 relaxation, with a search for lower states, in our DFT code, 3 runs (85 atoms): 16 to 20 s each on one H100.", "DD-RSH-CAM single point, with a search for lower states, in our DFT code (84 atoms): 264 s on 8 vCPUs (AMD EPYC).", "DD-RSH-CAM relaxation, with a search for lower states, in our DFT code, 2 runs (84 to 85 atoms): 142 to 483 s each on 8 vCPUs (AMD EPYC).", "DD-RSH-CAM band edges of the host in our DFT code (14 atoms): 12 s on 16 vCPUs (AMD EPYC).", "DD-RSH-CAM relaxation of the host's own cell in our DFT code (14 atoms): 55 s on 8 vCPUs (Intel Xeon).", "DD-RSH-CAM band edges of the host in our DFT code (14 atoms): 49 s on 8 vCPUs (Intel Xeon).", "DD-RSH-CAM relaxation, with a search for lower states, in our DFT code, 2 runs (85 atoms): 27 to 30 s each on one H200.", "DD-RSH-CAM relaxation, with a search for lower states, in our DFT code, 5 runs (85 atoms): 20 to 31 s each on one H100.", "HSE06 single point, with a search for lower states, in our DFT code (85 atoms): 19 s on one H200.", "DD-RSH-CAM single point, with a search for lower states, in our DFT code (85 atoms): 18 s on one H200.", "HSE06 single point of a reference in our DFT code (2 atoms): 65 s on 8 vCPUs (AMD EPYC).", "r²SCAN single point, with a search for lower states, in our DFT code, 7 runs (84 to 85 atoms): 31 to 75 s each on 8 vCPUs (AMD EPYC).", "r²SCAN single point of a reference in our DFT code (2 atoms): 7 s on 8 vCPUs (AMD EPYC).", "G₀W₀ of the host in our DFT code (14 atoms): 8 s on 16 vCPUs (AMD EPYC).", "G₀W₀ of a doped supercell in our DFT code, 4 runs (85 atoms): 39 to 116 s each on 16 vCPUs (AMD EPYC, Intel Xeon)."]}